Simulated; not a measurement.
{"formula": "Rh6Sn4B", "space_group": "P6_3/mmc", "property": "phonon spectrum", "method": {"name": "harmonic phonons by finite displacements in r²SCAN", "program": "Our DFT code for the forces and phonopy 4.13 for the interpolation, with our own scripts for the force constants and sums", "known_error": "In our tests of r²SCAN, 11 of 136 crystals with a measured structure had an imaginary mode, and in 7 crystals whose lowest mode was at 20i to 73i cm⁻¹, VASP's lay within 9 cm⁻¹ of it."}, "notes": ["The force constants are from frozen waves at 4 distinct wavevectors, on a superlattice that is at least 11 Å across.", "The electrons are smeared by 0.15 eV, which weakens any anomaly that comes from the Fermi surface.", "The zone's boundary is listed only where a wave doubles the cell.", "In a metal an imaginary mode can depend on the functional: in our test on a compound without moments, one of about 70i cm⁻¹ in r²SCAN was a real 75 in PBEsol.", "The k-points can move a metal's low modes far: in our tests a denser mesh raised one by half in one metal, and made a large imaginary one real in another.", "The dispersion's lines are in the reciprocal axes of the conventional cell, and run from Γ up to the wave that doubles the primitive cell. A point with * is interpolated, which is least sure for the lowest branches, and can make a real mode imaginary.", "A negative frequency is an imaginary one.", "The values leave out spin–orbit coupling."], "caution": "Some of these results are doubtful; see the notes after them.", "structure": {"cell": {"a": 5.614, "c": 13.752}, "sites": [["Rh", "12k", 0.1679, 0.3358, 0.0936], ["Sn", "2b", 0, 0, 0.25], ["Sn", "2c", "1/3", "2/3", 0.25], ["Sn", "4f", "1/3", "2/3", 0.5759], ["B", "2a", 0, 0, 0]], "relaxed_in": "r²SCAN", "starting_structure": "a measured one from the Crystallography Open Database"}, "values": {"has_imaginary_modes": true, "most_imaginary_frequency_cm-1": -62, "most_imaginary_at": "Γ", "highest_frequency_cm-1": 641, "optical_frequencies_at_gamma_cm-1": [-62, -59, -42, -34, 46, 46, 71, 71, 78, 78, 96, 96, 98, 98, 98, 103, 106, 106, 106, 106, 111, 111, 113, 122, 126, 126, 134, 136, 136, 139, 139, 144, 144, 152, 152, 155, 166, 166, 166, 166, 173, 177, 184, 206, 206, 212, 212, 215, 215, 219, 219, 220, 239, 250, 259, 281, 288, 567, 567, 568, 568, 634, 641], "frequencies_at_zone_boundary_cm-1": {"A": [-61, -61, -38, -38, 29, 29, 29, 29, 61, 61, 76, 76, 76, 76, 100, 100, 100, 100, 102, 102, 102, 102, 110, 110, 118, 118, 118, 118, 126, 126, 138, 138, 138, 138, 149, 149, 149, 149, 166, 166, 166, 166, 168, 168, 179, 179, 208, 208, 208, 208, 218, 218, 218, 218, 233, 233, 254, 254, 285, 285, 568, 568, 568, 568, 638, 638], "M": [32, 33, 40, 43, 74, 80, 82, 88, 88, 91, 91, 99, 100, 101, 101, 102, 104, 106, 108, 111, 112, 113, 119, 120, 126, 131, 136, 141, 141, 142, 144, 146, 147, 149, 151, 152, 153, 153, 160, 162, 164, 165, 166, 173, 177, 181, 186, 188, 190, 192, 196, 201, 214, 221, 226, 229, 234, 244, 265, 265, 561, 568, 579, 584, 607, 611], "L": [34, 34, 41, 41, 77, 77, 88, 88, 91, 91, 93, 93, 101, 101, 102, 102, 105, 105, 111, 111, 114, 114, 120, 120, 126, 126, 137, 137, 140, 140, 146, 146, 148, 148, 150, 150, 153, 153, 161, 161, 164, 164, 170, 170, 179, 179, 189, 189, 192, 192, 194, 194, 220, 220, 226, 226, 240, 240, 265, 265, 564, 564, 582, 582, 609, 609]}, "dispersion_cm-1": {"(ζ, 0, 0)": {"ζ = 0": [-62, -59, -42, -34, 0, 0, 0, 46, 46, 71, 71, 78, 78, 96, 96, 98, 98, 98, 103, 106, 106, 106, 106, 111, 111, 113, 122, 126, 126, 134, 136, 136, 139, 139, 144, 144, 152, 152, 155, 166, 166, 166, 166, 173, 177, 184, 206, 206, 212, 212, 215, 215, 219, 219, 220, 239, 250, 259, 281, 288, 567, 567, 569, 569, 634, 641], "ζ = 1/4*": [-31, -17, 17, 19, 42, 62, 72, 75, 78, 79, 83, 88, 91, 95, 98, 101, 102, 103, 106, 107, 108, 109, 111, 115, 116, 119, 122, 123, 123, 138, 138, 139, 142, 143, 149, 150, 151, 155, 158, 164, 164, 167, 167, 177, 178, 183, 194, 202, 204, 205, 210, 210, 210, 218, 221, 232, 245, 253, 273, 278, 564, 568, 574, 578, 620, 625], "ζ = 1/2": [32, 33, 40, 43, 74, 80, 82, 88, 88, 91, 91, 99, 100, 101, 101, 102, 104, 106, 108, 111, 112, 113, 119, 120, 126, 131, 136, 141, 141, 142, 144, 146, 147, 149, 151, 152, 153, 153, 160, 162, 164, 165, 166, 173, 177, 181, 186, 188, 190, 192, 196, 201, 214, 221, 226, 229, 234, 244, 265, 265, 561, 568, 579, 584, 607, 611]}, "(ζ, ζ, 0)": {"ζ = 0": [-62, -59, -42, -34, 0, 0, 0, 46, 46, 71, 71, 78, 78, 96, 96, 98, 98, 98, 103, 106, 106, 106, 106, 111, 111, 113, 122, 126, 126, 134, 136, 136, 139, 139, 144, 144, 152, 152, 155, 166, 166, 166, 166, 173, 177, 184, 206, 206, 212, 212, 215, 215, 219, 219, 220, 239, 250, 259, 281, 288, 567, 567, 569, 569, 634, 641], "ζ = 1/3*": [78, 78, 80, 80, 83, 83, 84, 84, 87, 87, 87, 90, 92, 96, 96, 102, 106, 107, 109, 109, 109, 109, 119, 119, 127, 127, 132, 134, 143, 143, 144, 144, 148, 151, 152, 152, 154, 154, 160, 160, 160, 169, 169, 171, 171, 174, 183, 183, 184, 198, 198, 208, 221, 222, 228, 228, 241, 241, 252, 259, 572, 572, 579, 579, 601, 604], "ζ = 1/2": [32, 33, 40, 43, 74, 80, 82, 88, 88, 91, 91, 99, 100, 101, 101, 102, 104, 106, 108, 111, 112, 113, 119, 120, 126, 131, 136, 141, 141, 142, 144, 146, 147, 149, 151, 152, 153, 153, 160, 162, 164, 165, 166, 173, 177, 181, 186, 188, 190, 192, 196, 201, 214, 221, 226, 229, 234, 244, 265, 265, 561, 568, 579, 584, 607, 611]}, "(0, 0, ζ)": {"ζ = 0": [-62, -59, -42, -34, 0, 0, 0, 46, 46, 71, 71, 78, 78, 96, 96, 98, 98, 98, 103, 106, 106, 106, 106, 111, 111, 113, 122, 126, 126, 134, 136, 136, 139, 139, 144, 144, 152, 152, 155, 166, 166, 166, 166, 173, 177, 184, 206, 206, 212, 212, 215, 215, 219, 219, 220, 239, 250, 259, 281, 288, 567, 567, 569, 569, 634, 641], "ζ = 1/4*": [-62, -59, -41, -35, 15, 15, 32, 41, 41, 73, 73, 78, 78, 85, 98, 98, 99, 99, 104, 104, 104, 104, 107, 112, 113, 113, 123, 123, 123, 131, 137, 137, 139, 139, 146, 146, 151, 151, 160, 166, 166, 166, 166, 172, 177, 182, 207, 207, 211, 211, 216, 216, 219, 219, 225, 238, 251, 257, 282, 287, 567, 567, 568, 568, 635, 640], "ζ = 1/2": [-61, -61, -38, -38, 29, 29, 29, 29, 61, 61, 76, 76, 76, 76, 100, 100, 100, 100, 102, 102, 102, 102, 110, 110, 118, 118, 118, 118, 126, 126, 138, 138, 138, 138, 149, 149, 149, 149, 166, 166, 166, 166, 168, 168, 179, 179, 208, 208, 208, 208, 218, 218, 218, 218, 233, 233, 254, 254, 285, 285, 568, 568, 568, 568, 638, 638]}}, "density_of_states": {"bin_width_cm-1": 40, "percent_of_modes": [2, 8, 26, 21, 17, 11, 5, 0, 0, 0, 0, 0, 0, 0, 6, 3, 0], "percent_imaginary": 1.3}, "mean_frequency_cm-1": null, "zero_point_energy_meV_per_atom": null, "vibrational_entropy_J_per_K_mol_atoms": null, "isochoric_heat_capacity_J_per_K_mol_atoms": null}, "ground_state": {"method": "r²SCAN", "program": "our DFT code", "energy_above_hull_meV_per_atom": 0, "magnetic_order": "none"}, "notes_on_the_results": {"notes": ["The imaginary modes weren't calculated again with more k-points, although too few can make one where the bands are steep.", "There are imaginary modes at 2 of the 4 wavevectors that were calculated. The lowest calculated mode is 62i cm⁻¹ at Γ. It has 100% of its kinetic energy on Rh, and moves the atoms mostly perpendicular to c. Rh moves furthest. So the crystal, as calculated, would distort at 0 K, unless zero-point motion prevents it. Heat can make such a structure stable, which harmonic phonons can't show.", "The sums over the modes don't count as values, since they need every mode to be real. With every imaginary mode, which is 1.3% of all, taken as a real one of the same size, the sums over the zone give a mean frequency of 182 cm⁻¹, a zero-point energy of 33.8 meV per atom, and at 298 K an entropy of 34.8 and a heat capacity of 22.9 J/(K·mol of atoms). The lowest gap in the spectrum runs from 288 to 561 cm⁻¹."]}, "run_times": {"this_property": ["Our DFT code, r²SCAN single point, 39 runs: from 28 s (22 atoms, 400 k-points) to 8.4 min (44 atoms, 200 k-points) on 16 vCPUs, summing to 2.3 h.", "phonopy, phonon spectrum and thermal properties from given force constants (22 atoms): 3 s on 4 vCPUs (AMD EPYC).", "phonopy, phonon density of states from given force constants (22 atoms): 2 s on 4 vCPUs (AMD EPYC).", "phonopy, phonon dispersion from given force constants (22 atoms): 3 s on 4 vCPUs (AMD EPYC).", "Together these used 36 vCPU-hours."]}}